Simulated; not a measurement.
{"material": "amorphous SiO₂/largely crystalline HfO₂ with an oxide layer of 75% Ce and 25% V", "family": "dipole layers between amorphous silica and largely crystalline hafnia", "design": {"dopant": "V", "codopant": "Ce", "share": 75}, "added_cations_1e14_per_cm2": {"Ce": 5.44, "V": 1.81}, "method": "Learned potentials made this structure. NEP89 quenched the two films, and PET-MAD relaxed them, and then, with every mass set to 25 u, melted the middle of the stack at 5000 K, held it at 3200 K for 4.5 ps, cooled it to 1400 K in 9 ps and then to 100 K, and relaxed it. r²SCAN at 500 eV (PAW, Γ point, dipole correction) then relaxed it for up to 12 steps, towards 0.12 eV/Å. Atoms tagged 0 stayed where the potentials put them, and those tagged 2 moved as one body. The undoped stacks' and crystalline oxides' values were calculated beforehand in the DFT code, with the same PAW files. A threshold shift is the vacuum step of a blank, which is the same stack with a layer of HfO₂, less this stack's.", "check_against_measurements": "This method missed its check: for six elements, differences between mean shifts were 0.32 V off, where 0.25 was allowed and predicting no change gives 0.44. That supports a large change's direction, and not its size. The other quantities are unchecked. No measured shift was compared for Ce. No measured shift was compared for V.", "limits": "There is no silicon channel, gate metal or fixed charge, and the layer was put at the interface by hand. The potentials have no explicit long-range electrostatics. PET-MAD's energies favour large dipoles more than r²SCAN's do, so it probably exaggerates differences between layers. The slab's free faces can set its gap. The melt's height is fixed by an assumed volume for each oxide, which the added thickness mostly repeats.", "note": "This is one small glass. Its step scatters from glass to glass by 0.6 to 1.2 V, depending on the layer, so only the mean of many is a prediction. A state's shares are as the DFT code divides it among the atoms, and another division would give other shares.", "zero_of_the_shifts": "The blank only adds HfO₂ to HfO₂, which should shift nothing, yet its vacuum step lies 0.26 ± 0.05 V from that of the stack with no layer, for an unknown cause. So the zero of these shifts is unsure by about that much, and those from the blank were mostly more negative than the measured ones.", "threshold_shift_of_all_cells_V": {"mean": -0.461, "standard_error": 0.061, "cells": 122, "mean_from_the_stack_with_no_layer": -0.198}, "r2SCAN": {"vacuum_step_hafnia_less_silica_eV": -1.657, "slab_gap_eV": 1.627, "highest_filled_state_shares": {"Si": 0.01, "O": 0.91, "Hf": 0.01, "Ce": 0.06, "V": 0.01}, "lowest_empty_state_shares": {"Si": 0.0, "O": 0.03, "Hf": 0.0, "Ce": 0.96, "V": 0.0}, "threshold_shift_V": 0.052, "largest_force_left_eV_per_angstrom": 0.143, "dopants": {"Ce": {"effective_coordination_number": 4.17, "oxygen_bond_angstrom": 2.165, "share_of_its_oxygens_on_Si": 0.44, "share_of_its_oxygens_on_Hf": 0.44}, "V": {"effective_coordination_number": 3.74, "oxygen_bond_angstrom": 1.716, "share_of_its_oxygens_on_Si": 0.12, "share_of_its_oxygens_on_Hf": 0.38}}, "Si_O_Si_bridges": 38, "oxygens_on_one_Si": 20, "O_O_bonds": 0}, "structure_from_the_learned_potentials": {"cell_angstrom": [10.5, 10.5, 30.0], "elements": "Si Si O O Si O O Si O Si Si Si O O O O Si Si O O O O Si O O O O O Si O Si O O O O O Si O Si O Si O O O O O O O O O Si O Si Si Si Si O Si O O O O O Si Si O O O O O O Si O Hf O Hf O O O O O O O O O Hf O Hf Hf O O O O O O Hf Hf O Hf Hf O O O O O O Hf Hf O Hf Hf Hf O O Hf O Hf O O Hf O Hf O O Hf Hf O Hf O O O O O O Hf O O O O Hf O Hf O O O Ce O O O O Ce O Ce Ce O O V O O O V O O Ce O O Ce O O", "tags": "0110000100011010001011010101101001010110101110000001011100011110110101012221211111212112122112121111211222211121222122222222121122211122112211111111111111111111111111111", "positions_angstrom": [[4.136, 7.156, 6.54], [8.776, 8.74, 13.429], [0.778, 0.297, 16.747], [8.192, 3.64, 8.858], [0.783, 10.255, 6.192], [3.46, 0.611, 9.224], [5.888, 6.121, 8.759], [6.265, 2.94, 11.979], [10.328, 5.417, 8.137], [1.398, 2.364, 6.686], [1.23, 7.497, 6.111], [3.354, 8.661, 17.597], [9.444, 7.684, 12.353], [1.045, 3.868, 6.262], [2.836, 2.613, 10.61], [9.166, 0.664, 9.057], [3.33, 0.616, 7.617], [4.938, 7.411, 9.156], [4.858, 7.47, 13.714], [4.761, 0.127, 7.078], [7.594, 9.518, 12.589], [7.248, 6.934, 11.154], [5.347, 4.935, 7.737], [9.74, 7.347, 20.907], [4.253, 4.158, 8.646], [8.023, 7.86, 14.655], [7.31, 9.97, 7.293], [1.409, 6.426, 9.994], [8.841, 6.894, 11.026], [4.71, 5.647, 6.421], [8.78, 3.842, 10.365], [0.608, 2.029, 8.067], [0.932, 1.259, 5.557], [1.034, 0.725, 10.318], [3.703, 7.352, 8.099], [3.502, 5.093, 11.035], [5.804, 9.42, 7.362], [5.38, 3.218, 10.655], [3.193, 5.585, 17.452], [8.168, 1.87, 6.912], [10.45, 1.562, 9.478], [9.794, 10.191, 6.788], [9.26, 5.317, 10.816], [7.165, 0.407, 14.718], [0.678, 1.573, 14.387], [0.265, 6.257, 5.668], [1.03, 7.616, 7.741], [5.348, 8.243, 6.293], [2.071, 10.156, 7.21], [5.714, 8.797, 8.865], [7.937, 3.423, 7.285], [10.037, 2.811, 10.432], [8.584, 0.428, 7.536], [2.625, 0.97, 10.545], [3.93, 3.745, 10.191], [2.11, 6.002, 11.386], [6.418, 3.913, 7.108], [10.377, 4.962, 6.575], [2.784, 7.264, 5.683], [2.579, 3.955, 14.362], [4.606, 7.475, 10.729], [7.744, 3.419, 11.535], [6.166, 2.862, 16.288], [0.256, 6.779, 8.906], [6.559, 0.098, 13.242], [7.497, 5.537, 13.587], [2.973, 2.084, 6.987], [9.532, 7.533, 9.666], [0.846, 8.879, 5.341], [2.475, 7.279, 12.296], [8.918, 4.305, 6.33], [5.976, 3.57, 19.891], [3.648, 0.275, 24.595], [10.268, 7.272, 23.131], [6.134, 2.023, 22.831], [9.062, 5.394, 20.497], [6.132, 5.522, 22.838], [2.283, 3.73, 20.611], [5.196, 2.162, 19.357], [10.065, 3.599, 21.026], [5.932, 7.352, 17.193], [7.715, 5.318, 16.233], [0.882, 9.021, 22.839], [3.093, 1.473, 15.595], [0.88, 5.523, 22.845], [3.419, 8.952, 12.94], [1.808, 4.762, 17.624], [2.355, 2.023, 24.223], [5.86, 6.997, 19.184], [8.896, 3.772, 24.6], [8.857, 2.028, 22.636], [9.268, 4.452, 18.641], [4.784, 0.18, 20.863], [3.61, 2.03, 22.639], [10.176, 1.958, 18.924], [10.267, 3.773, 23.128], [3.428, 1.994, 20.459], [2.106, 9.267, 18.456], [7.734, 3.633, 17.379], [0.851, 3.664, 19.08], [6.132, 9.022, 22.836], [6.896, 10.154, 17.27], [4.454, 8.749, 18.833], [3.608, 9.021, 22.643], [3.646, 3.772, 24.598], [8.854, 5.522, 22.643], [2.354, 5.521, 24.228], [8.771, 2.021, 20.434], [3.896, 5.789, 18.943], [8.716, 9.109, 20.516], [2.354, 9.021, 24.226], [0.863, 0.344, 19.092], [8.896, 0.275, 24.59], [8.895, 7.272, 24.601], [7.603, 9.021, 24.224], [0.768, 5.564, 19.894], [10.271, 0.273, 23.123], [6.455, 3.771, 24.649], [3.605, 5.522, 22.641], [7.605, 2.023, 24.22], [3.645, 7.272, 24.596], [5.02, 0.273, 23.125], [6.457, 0.274, 24.649], [1.205, 3.771, 24.655], [2.868, 5.72, 20.703], [7.603, 5.521, 24.226], [7.391, 3.548, 20.729], [3.378, 9.056, 20.584], [1.208, 0.274, 24.649], [1.205, 7.275, 24.659], [6.455, 7.273, 24.652], [9.878, 7.165, 16.947], [4.675, 7.237, 20.979], [6.929, 8.788, 19.608], [5.017, 3.772, 23.124], [8.857, 9.019, 22.641], [7.561, 0.398, 20.699], [9.868, 9.359, 18.868], [0.883, 2.024, 22.836], [5.018, 7.27, 23.125], [2.204, 1.986, 18.821], [6.318, 0.287, 19.137], [6.232, 4.535, 18.628], [2.188, 9.668, 14.308], [6.361, 1.373, 12.298], [8.994, 0.562, 15.986], [9.656, 9.764, 14.295], [5.122, 9.955, 13.599], [2.078, 7.552, 20.58], [1.159, 4.95, 12.152], [6.003, 8.828, 15.776], [7.607, 1.897, 18.641], [5.598, 6.231, 12.289], [0.718, 3.839, 13.841], [2.743, 7.18, 17.194], [2.227, 0.253, 20.652], [8.393, 6.046, 14.873], [4.188, 5.014, 16.375], [9.005, 2.569, 16.152], [3.97, 9.405, 16.355], [1.736, 0.568, 15.27], [5.553, 3.799, 13.15], [4.794, 3.926, 20.981], [4.552, 3.259, 15.206], [7.425, 6.331, 20.098], [9.962, 5.443, 14.653], [0.455, 7.313, 18.413], [10.075, 0.291, 20.951], [3.116, 0.006, 11.717]]}, "structure_after_r2SCAN": {"cell_angstrom": [10.5, 10.5, 30.0], "elements": "Si Si O O Si O O Si O Si Si Si O O O O Si Si O O O O Si O O O O O Si O Si O O O O O Si O Si O Si O O O O O O O O O Si O Si Si Si Si O Si O O O O O Si Si O O O O O O Si O Hf O Hf O O O O O O O O O Hf O Hf Hf O O O O O O Hf Hf O Hf Hf O O O O O O Hf Hf O Hf Hf Hf O O Hf O Hf O O Hf O Hf O O Hf Hf O Hf O O O O O O Hf O O O O Hf O Hf O O O Ce O O O O Ce O Ce Ce O O V O O O V O O Ce O O Ce O O", "tags": "0110000100011010001011010101101001010110101110000001011100011110110101012221211111212112122112121111211222211121222122222222121122211122112211111111111111111111111111111", "positions_angstrom": [[4.136, 7.156, 6.54], [8.894, 8.579, 13.339], [0.785, -0.179, 16.457], [8.192, 3.64, 8.858], [0.783, 10.255, 6.192], [3.46, 0.611, 9.224], [5.888, 6.121, 8.759], [6.326, 2.772, 11.861], [10.328, 5.417, 8.137], [1.398, 2.364, 6.686], [1.23, 7.497, 6.111], [3.323, 8.052, 17.215], [9.561, 7.502, 12.306], [1.045, 3.868, 6.262], [2.835, 2.565, 10.632], [9.166, 0.664, 9.057], [3.33, 0.616, 7.617], [4.938, 7.411, 9.156], [4.866, 7.195, 13.589], [4.761, 0.127, 7.078], [7.841, 9.419, 12.389], [7.278, 6.891, 11.072], [5.347, 4.935, 7.737], [9.937, 6.798, 20.594], [4.253, 4.158, 8.646], [8.091, 7.712, 14.518], [7.31, 9.97, 7.293], [1.44, 6.37, 9.935], [8.872, 6.837, 10.976], [4.71, 5.647, 6.421], [8.821, 3.809, 10.332], [0.608, 2.029, 8.067], [0.932, 1.259, 5.557], [1.032, 0.679, 10.319], [3.703, 7.352, 8.099], [3.575, 5.015, 10.991], [5.804, 9.42, 7.362], [5.408, 3.039, 10.554], [3.196, 5.03, 17.02], [8.168, 1.87, 6.912], [10.466, 1.527, 9.467], [9.794, 10.191, 6.788], [9.295, 5.274, 10.765], [7.165, 0.032, 14.589], [0.904, 1.209, 13.983], [0.265, 6.257, 5.668], [1.03, 7.616, 7.741], [5.348, 8.243, 6.293], [2.071, 10.156, 7.21], [5.714, 8.797, 8.865], [7.937, 3.423, 7.285], [10.071, 2.774, 10.438], [8.584, 0.428, 7.536], [2.624, 0.921, 10.543], [3.961, 3.651, 10.163], [2.123, 5.843, 11.297], [6.418, 3.913, 7.108], [10.377, 4.962, 6.575], [2.784, 7.264, 5.683], [2.698, 3.405, 13.928], [4.564, 7.519, 10.742], [7.77, 3.371, 11.479], [6.194, 2.4, 16.023], [0.256, 6.779, 8.906], [6.698, -0.137, 13.051], [7.499, 5.536, 13.486], [2.973, 2.084, 6.987], [9.539, 7.536, 9.644], [0.846, 8.879, 5.341], [2.416, 7.071, 12.261], [8.918, 4.305, 6.33], [6.039, 3.066, 19.53], [3.745, -0.304, 24.186], [10.364, 6.694, 22.722], [6.231, 1.445, 22.422], [9.254, 4.888, 20.087], [6.228, 4.944, 22.429], [2.343, 3.172, 20.172], [5.27, 1.665, 18.98], [10.173, 3.04, 20.601], [6.015, 6.855, 16.784], [7.835, 4.875, 15.978], [0.979, 8.443, 22.43], [3.134, 0.979, 15.438], [0.977, 4.945, 22.435], [3.544, 8.68, 12.578], [1.854, 4.124, 17.123], [2.452, 1.445, 23.814], [5.981, 6.428, 18.724], [8.993, 3.193, 24.191], [8.954, 1.45, 22.226], [9.394, 3.89, 18.235], [4.856, -0.377, 20.439], [3.707, 1.452, 22.23], [10.233, 1.361, 18.514], [10.364, 3.194, 22.719], [3.485, 1.423, 20.056], [2.05, 8.6, 18.082], [7.801, 3.139, 17.013], [0.919, 3.079, 18.639], [6.229, 8.444, 22.427], [6.945, 9.627, 17.008], [4.416, 8.036, 18.435], [3.705, 8.442, 22.233], [3.742, 3.194, 24.188], [8.951, 4.943, 22.234], [2.45, 4.943, 23.819], [8.86, 1.456, 20.045], [3.891, 5.23, 18.496], [8.718, 8.427, 20.104], [2.45, 8.443, 23.817], [0.917, -0.257, 18.739], [8.993, -0.303, 24.181], [8.992, 6.694, 24.192], [7.7, 8.443, 23.815], [0.84, 5.054, 19.362], [10.368, -0.305, 22.714], [6.552, 3.193, 24.24], [3.702, 4.943, 22.232], [7.701, 1.445, 23.811], [3.742, 6.693, 24.187], [5.117, -0.305, 22.716], [6.554, -0.304, 24.24], [1.302, 3.193, 24.246], [2.98, 5.144, 20.303], [7.699, 4.943, 23.817], [7.466, 3.004, 20.333], [3.441, 8.437, 20.202], [1.304, -0.305, 24.24], [1.302, 6.696, 24.25], [6.551, 6.695, 24.243], [9.809, 6.665, 16.277], [4.818, 6.6, 20.563], [6.851, 8.277, 19.292], [5.114, 3.194, 22.715], [8.954, 8.44, 22.232], [7.678, -0.184, 20.326], [9.845, 8.719, 18.426], [0.98, 1.446, 22.427], [5.114, 6.692, 22.716], [2.258, 1.377, 18.444], [6.367, -0.225, 18.849], [6.297, 4.132, 18.348], [2.286, 9.287, 14.029], [6.478, 1.223, 12.222], [8.925, 0.044, 16.022], [9.791, 9.565, 14.226], [5.283, 9.617, 13.223], [2.189, 6.949, 20.343], [1.181, 4.716, 11.943], [5.985, 8.414, 15.403], [7.698, 1.363, 18.258], [5.718, 5.993, 12.201], [0.794, 3.356, 13.433], [2.673, 6.6, 16.744], [2.325, -0.343, 20.257], [8.578, 5.786, 14.78], [4.244, 4.56, 15.945], [9.045, 2.075, 15.85], [3.942, 8.891, 16.041], [1.766, 0.128, 14.982], [5.618, 3.622, 13.026], [4.85, 3.401, 20.6], [4.558, 2.731, 14.897], [7.859, 6.052, 19.345], [9.944, 4.94, 14.3], [0.393, 6.743, 17.831], [10.156, -0.332, 20.521], [3.137, -0.061, 11.675]]}, "run_times": ["melt and quench of 2 cells with the learned potential PET-MAD, 64 runs (169 atoms): 2,076 to 7,426 s each on 4 vCPUs (AMD EPYC, Intel Xeon).", "r²SCAN relaxation, 126 runs (169 atoms): 527 to 4,284 s each on 16 vCPUs (AMD EPYC, Intel Xeon).", "HSE06 single point, 4 runs (169 atoms): 1,064 to 1,341 s each on 16 vCPUs (AMD EPYC, Intel Xeon).", "r²SCAN relaxation, with no result as it passed its time limit: 21,604 s on 16 vCPUs (Intel Xeon)."]}